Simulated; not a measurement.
{"formula": "TiNiSb", "space_group": "F-43m", "property": "the band gap in LAK, TASK, mTASK or HLE17, semilocal stand-ins for a hybrid", "method": {"name": "a meta-GGA made for gaps, starting from the crystal as relaxed in r²SCAN", "program": "VASP 6.6.1", "settings": {"functional": "HLE17"}, "run_in": "HLE17", "in_general": "Each meta-GGA is self-consistent on the ground state's structure and magnetic order, without spin–orbit coupling. In our tests against measured gaps, mean errors for s–p semiconductors and wide-gap insulators were: TASK +0.1 and −0.5 eV, mTASK +0.4 and +0.5, LAK −0.2 and −2.4, HLE17 −0.3 and −1.7, and r²SCAN −0.6 and −2.5. All were low for oxides with empty d shells, and TASK averaged −0.7 in oxides and fluorides. VASP gives the levels, and our own scripts find the band edges. Any check in GPAW calls Libxc through a wrapper of our own for LAK and HLE17, and makes some of its PAW files afresh.", "caveats": ["HLE17's authors scaled its exchange and correlation empirically, partly to match semiconductors' measured band gaps, and this crystal may have been among those used."]}, "structure": {"cell": {"a": 5.917}, "sites": [["Ti", "4a", 0, 0, 0], ["Ni", "4c", 0.25, 0.25, 0.25], ["Sb", "4b", 0.5, 0.5, 0.5]], "relaxed_in": "r²SCAN", "starting_structure": "a measured one from the Crystallography Open Database"}, "values": {"band_gap_in_HLE17_in_eV": 0, "excess_of_the_least_direct_gap_over_the_band_gap_in_HLE17_in_eV": null}, "notes_on_the_results": {"notes": ["Band gap in HLE17, by VASP, on the structure and in the magnetic order that r²SCAN gave: none, as the valence and conduction bands overlap, by at least 0.61 eV. It keeps the ground state's symmetry and order of moments, so a gapped state with the orbitals or the charges ordered otherwise would be missed.", "Band gap in r²SCAN itself, by our DFT code in the ground state: none, as the valence and conduction bands overlap, by at least 0.55 eV.", "Moments within atomic spheres in HLE17: Ti 1.02 μB (r²SCAN has 0.46)."]}, "run_times": {"this_calculation": ["VASP, HLE17 ground state and band-edge search, including its r²SCAN start (6 atoms, 256 k-points, spin-polarised): 13 min on 16 vCPUs (Intel Xeon)."]}}